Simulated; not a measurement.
{"formula": "BaPd2Ag3", "space_group": "P6/mmm", "property": "optical response and colour of a metal", "method": {"name": "r²SCAN", "program": "dft", "known_error": "In our tests on 21 metals, its reflectance near 633 nm missed the measured one by 4 percentage points in the median, but by 19 to 28 in copper, TiN and AuAl₂, and in an earlier test by 38 in VN."}, "notes": ["The spectrum is that of independent particles, without local fields or spin–orbit coupling. The free electrons' damping isn't calculated, but taken as 0.1 eV. The transitions between bands are smeared by 0.1 eV, and their lifetimes, which would smooth peaks and dips, are left out.", "A reflectance is a flat surface's at normal incidence, and the colour is that of its mirror reflection in daylight. They and ε are means over polarisations. The film is free-standing and has that mean ε, and the sunlight is AM1.5G. The sphere is far smaller than the wavelength, and a value for a range is a mean over photon energy. The dip is the lowest clear local minimum from 390 to 750 nm, and its place is only rough.", "r²SCAN puts the filled d bands of Ag too high, so any transitions from them begin too low, in a true metal by some tenths of an eV.", "The lowest plasmon is taken as the first energy at which ε₁ rises through zero with an ε₂ under 2, or under 5 if that zero is sharp. The strongest peak of energy loss can lie far higher."], "structure": {"cell": {"a": 5.672, "c": 4.527}, "sites": [["Ba", "1a", 0, 0, 0], ["Pd", "2c", "1/3", "2/3", 0], ["Ag", "3g", 0.5, 0, 0.5]], "relaxed_in": "r²SCAN", "starting_structure": "a calculated one from the Open Quantum Materials Database"}, "values": {"unscreened_plasma_energy_of_free_electrons_eV": 4.89, "least_unscreened_plasma_energy_over_polarisations_eV": 4.68, "polarisation_of_plasmon_and_onset": "along c", "lowest_plasmon_eV": 6.19, "interband_onset_eV": null, "reflectance_percent": {"450 nm": 42, "550 nm": 49, "633 nm": 53, "650 nm": 55}, "permittivity_at_633_nm": {"ε1": -4.7, "ε2": 10}, "dip_in_reflectance": {"wavelength_nm": 460, "reflectance_percent": 42}, "interband_ε2": {"0.5 eV": 9.9, "0.75 eV": 15, "1 eV": 33, "1.25 eV": 23, "1.5 eV": 17, "2 eV": 9.5, "3 eV": 8.7, "5 eV": 3.7}, "plasmonic_quality_−ε1/ε2_at_633_nm": 0.46, "colour_CIELAB": {"L*": 75, "a*": 1, "b*": 7, "C*": 7}, "sunlight_absorbed_by_an_opaque_piece_percent": 43, "daylight_through_a_10_nm_film_percent": 43, "width_of_hyperbolic_range_eV": 0.0, "absorption_of_a_small_sphere_in_water_um2_per_um3": {"400 to 700 nm": 24, "700 to 1350 nm": 7.3}, "mean_interband_ε2_from_800_to_2500_nm": 21}, "ground_state": {"method": "r²SCAN", "program": "dft", "energy_above_hull_meV_per_atom": 13, "magnetic_order": "none"}, "notes_on_the_results": {"notes": ["The free electrons' plasma energy is 4.89 eV (4.7 across c and 5.3 along c). The plasmon is given for light polarised along c, where the crystal conducts best. That polarisation's ε₁ first rises through zero at 0.76 eV, but with an ε₂ of 31 that is too damped to count as a plasmon. The lowest zero that is sharp, or has little loss, is the plasmon at 6.19 eV. By axis, the lowest plasmons are: none under 8 eV (a zero at 2.03 eV is too damped) across c and 6.19 eV (a zero at 0.76 eV is too damped) along c.", "Up to 8 eV, the mean ε₂ of the transitions between bands has a local peak of 32 at 1.0 eV. For light polarised along c, the ε₂ of the transitions between bands is already over 1 at 0.3 eV, the lowest energy that is looked at, so no onset is given. A clear window, in which it stays under 1 just above the plasmon, is looked for only where the plasmon lies under 5 eV.", "At 633 nm, by axis, ε is −0.89 + 9.8i across c and −12 + 11i along c. Depending on the polarisation, it reflects 44% across c and 72% along c, a contrast of 28 points.", "Between 0.5 and 5 eV, a small sphere of it in water absorbs with its most prominent peak at 4.72 eV, where its cross-section for each volume is 96 μm² per μm³ and ε is −1.4 + 2.6i. The sphere's plasmon needs ε₁ near −3.5 and a small ε₂.", "From 2.03 eV to 3.32 eV, ε₁ is negative for one polarisation and positive for another, and that is the widest of several such stretches. But to count as hyperbolic it has to be larger in size than ε₂ in both, and no such range is 0.05 eV wide. Within that stretch it comes nearest at 2.58 eV, where ε is 2.3 + 10i across c and −3.6 + 6.0i along c."]}, "run_times": {"this_property": ["r²SCAN single point with independent-particle optics (6 atoms, 640 k-points, 52 empty bands): 11 min on 4 vCPUs (AMD EPYC)."]}}